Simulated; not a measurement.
{"property": "capture of carriers at a defect's level", "host": "monoclinic HfO₂", "formula": "HfO2", "space_group": "P2_1/c", "defect": "Os on a site of Hf", "symbol": "Os_Hf", "level": "(-1/-2)", "series": ["Capture at the levels of Os_Hf in monoclinic HfO₂", "Capture at the (-1/-2) level of Os_Hf in monoclinic HfO₂, alone and with a neighbouring defect", "Capture at the (-1/-2) level of defects on a site of Hf in monoclinic HfO₂", "Capture at the (-1/-2) level of Os on a cation's site, in several hosts"], "method": "Every value is calculated by DFT, and not measured, in our plane-wave PAW DFT code. Each is under its method's name: the screened hybrid HSE06; DD-r²SCAN, which is r²SCAN with a share of 1/ε∞ = 0.22 of unscreened exact exchange; the middle-range hybrid HISS; or plain r²SCAN, whose gap is too narrow. The cell has 144 sites, on r²SCAN's lattice, with one mean-value k-point and smooth cutoffs centred on 510 eV (HSE06 and HISS) and 540 eV (DD-r²SCAN and r²SCAN). Each charge's start came from a search of many sites, shapes and spins in r²SCAN and HSE06. HSE06 relaxed those starts. To find two states that a downhill path joins, one charge's structure is then given the other charge and relaxed. Each method relaxed both states at those spins, and followed each along the line through the minima, with closed shells kept unpolarised. Lower electronic states were searched for at both minima's structures, and not at the other points. The points take a looser SCF tolerance than the default, which moved a test's energy by under 0.2 meV. Where the carrier leaves its orbital on the defect, the difference of the two curves is extended as a straight line. Levels have Kumagai and Oba's correction (Phys. Rev. B 89, 195205), and count from that method's own band edges. The ions beyond the cell are added, as a second vibration that a point charge displaces, to the relaxation energies, Huang–Rhys factors, light, barriers and cross-sections. Cross-sections follow Alkauskas, Yan and Van de Walle (Phys. Rev. B 90, 075202), on each method's anharmonic curves. All take HSE06's electron–phonon coupling with the bands within 26 meV of the edge, uncorrected for the cell's charge, and a point charge's Sommerfeld factor at HSE06's harmonic mean mass. That analysis is by our own code. There is no spin–orbit coupling, dispersion term, vibrational entropy or narrowing of the gap by vibrations.", "lab_check": {"result": "This kind missed most of the marks that were set before it was compared with measurements. Only its levels passed. The figures are HSE06's, mostly for Si, Ge and GaN, and no gate oxide or silicon nitride was checked.", "levels": "Passed in HSE06 and DD-r²SCAN, and missed in the other two. 55 of 57 were found, and missed by 0.13 eV on average (10% of the gap), and by up to 0.67. DD-r²SCAN's missed by 0.13, HISS's by 0.18 and r²SCAN's by 0.28. Differences within a host missed by 0.14 eV, which is 90% of their mean size, though those over 0.2 eV had the right sign in 93% of pairs. The only three in oxides (Ga₂O₃ and ZnO) were all about 0.4 eV too shallow (34 to 71% of their depth). HSE06's gaps of GaN and AlN are 8% too narrow, and the other hybrids' 5 to 16% too wide. Oxides' gaps may be further off.", "relaxation_energies": "Missed. 20 were too large by 0.17 eV on average (53% of the measured mean), as an offset and not a factor, and the other hybrids' were larger still. In GaN about 0.07 eV of that comes from how the measured ones are defined. Changes within a host were good to 28%, and those over 0.1 eV had the right sign in 96% of pairs. Ten phonon energies were 37% too low, largely as they leave out the ions beyond the cell.", "light": "Missed. All 16 energies were too low, by 0.45 eV on average (17%; DD-r²SCAN's missed by 12% and HISS's by 11%) and by up to 1.3 in ZnO, though changes over 0.2 eV within a host all had the right sign. Ten widths in GaN were within 11% on average, but their order was unreliable.", "cross_sections": "Missed badly. 30 of 44 got a value. The 16 that release under three times their relaxation energy were off by a median factor of 10, and by up to 10⁵. The other 14 were off by a median factor of about 6,000, and by up to 10¹⁰ or more, nearly all too low, as were all 7 at attractive centres.", "barriers": "Missed. The cross-sections' own had a value for only 11, which missed by 0.02 eV on average, or as much as their size. Of the 16 classical barriers on the curves, 8 were under 0.1 eV, and the rest were 0.12 to 2.3 eV. So a high barrier or a small cross-section here doesn't show that the real capture is slow."}, "known_error": "A random sample, of 69 levels of 25 defects, was repeated in HSE06 in a cell about twice as large, at one k-point. In gaps over 2 eV the levels moved by 0.3% of the gap on average, the relaxation energies by 1.5% of their mean and the barriers by 5% of theirs. In narrower gaps those were 1.3%, 7% and 27%, the last mostly in a few cases. Cross-sections typically moved under twofold, but at worst by over 10⁵ (in Ge). By the later, fuller set of those repeats, about one in nine distances between the minima, and one in seven Huang–Rhys factors, moved by 10% or more. Searching 26 crossings in all coordinates changed their barriers by about 20% of their mean, and lowered 5 by over 0.1 eV. In a small cell, VASP's HSE06 repeated 172 sums of the two relaxation energies to 0.3% of their mean in the wider gaps, and to 0.5% in the narrower. In one more it ended in another electronic state, and was 55% higher. A barrier that rests on an extended curve is rough. Searching 47 defects again, with three times the random moves, found a state that was over 0.1 eV lower at 5 of their 154 stable charges (3%), all in oxides.", "definitions": "Q is the mass-weighted distance along the straight line from the higher charge's minimum (x = 0) to the lower's (x = 1). A charge's relaxation energy is its energy at the other's structure above its own minimum. Its phonon energy is from the cell's curvature along Q about that minimum, and its Huang–Rhys factor counts the phonons in its relaxation. A barrier on the curves is the least classical energy at which the two states meet, with the carrier at its band's edge. Tunnelling or a crossing off the line can make a real activation energy far lower, and a repulsive centre's field adds to it. Marcus's is (released − λ)²/4λ, for the mean relaxation energy λ, where the two are within twofold. A capture is inverted if it releases more than the final charge's relaxation energy. Light's energies are vertical ones, between the level and that band's edge. They're given where they lie in the gap and both charges keep the carrier on the defect, and don't show that it glows. A width is at half height, for a Gaussian. It takes one vibration along the line for all those in the cell, and so is narrower than they would give wherever soft and stiff ones both take part. A cross-section is for direct capture by many phonons alone, into one final structure, and is the coefficient over √(3kT/m), with the density-of-states mass. It leaves out capture through excited or hydrogen-like states, other vibrations, Auger capture and light, so a real one can be far larger. The carrier is taken to be in its band, though many oxides trap holes by themselves. A host's atom between the sites, with an empty site beside it, has sometimes just swung aside by about 1 Å, with its bonds whole. A small v is a vacancy.", "notes_with_values_in_HSE06_unless_they_name_another_method": ["In this host HSE06 traps a hole with no defect, about 0.11 eV from its band's edge. So a defect binds one only by as much as its level is deeper than that.", "Some of these results are doubtful; see the notes after them."], "band_gap_eV": {"HSE06": 5.72, "DD-r²SCAN": 6.58, "HISS": 6.58, "r²SCAN": 4.59}, "level_above_valence_band_eV": {"HSE06": 4.62, "DD-r²SCAN": 5.16, "HISS": 5.4, "r²SCAN": 3.81}, "distance_between_the_minima_u½Å": {"HSE06": 3.97, "DD-r²SCAN": 3.65, "HISS": 3.12, "r²SCAN": 4.31}, "longest_move_of_an_atom_Å": {"HSE06": 0.2, "DD-r²SCAN": 0.19, "HISS": 0.17, "r²SCAN": 0.21}, "part_of_each_relaxation_energy_from_ions_beyond_the_cell_eV": 0.28, "states": [{"charge": -1, "net_spin_μB": 1, "structure_in_HSE06": "One Os lies on a 7-fold site of Hf, with 6 O at 2.00 to 2.21 Å.", "relaxation_energy_eV": {"HSE06": 1.16, "DD-r²SCAN": 1.2, "HISS": 1.18, "r²SCAN": 1.09}, "phonon_energy_meV": {"HSE06": 24, "DD-r²SCAN": 26, "HISS": 29, "r²SCAN": 22}, "Huang_Rhys_factor": {"HSE06": 40.0, "DD-r²SCAN": 39.0, "HISS": 34.0, "r²SCAN": 39.0}}, {"charge": -2, "net_spin_μB": 0, "structure_in_HSE06": "One Os lies 0.37 Å from a 7-fold site of Hf, with 6 O at 2.03 to 2.33 Å and 1 Hf at 2.84 Å.", "relaxation_energy_eV": {"HSE06": 0.99, "DD-r²SCAN": 1.0, "HISS": 1.02, "r²SCAN": 0.93}, "phonon_energy_meV": {"HSE06": 21, "DD-r²SCAN": 22, "HISS": 26, "r²SCAN": 19}, "Huang_Rhys_factor": {"HSE06": 37.0, "DD-r²SCAN": 36.0, "HISS": 32.0, "r²SCAN": 37.0}}], "electron_capture": {"reaction": "Os_Hf(-1) + e⁻ → Os_Hf(-2)", "centre": "repulsive", "energy_released_eV": {"HSE06": 1.1, "DD-r²SCAN": 1.42, "HISS": 1.18, "r²SCAN": 0.77}, "barrier_on_the_curves_eV": {"HSE06": 0.0, "DD-r²SCAN": 0.06, "HISS": 0.01, "r²SCAN": 0.01}, "Marcus's_barrier_eV": {"HSE06": 0.0, "DD-r²SCAN": 0.02, "HISS": 0.0, "r²SCAN": 0.01}, "emitted_light_eV": {"HSE06": 0.11, "DD-r²SCAN": 0.42, "HISS": 0.16}, "absorbed_light_that_frees_the_carrier_eV": {"HSE06": 2.26, "DD-r²SCAN": 2.62, "HISS": 2.36, "r²SCAN": 1.86}, "no_cross_section": "No usable electron–phonon coupling was obtained."}, "hole_capture": {"reaction": "Os_Hf(-2) + h⁺ → Os_Hf(-1)", "centre": "attractive", "energy_released_eV": {"HSE06": 4.62, "DD-r²SCAN": 5.16, "HISS": 5.4, "r²SCAN": 3.81}, "barrier_rests_on_an_extended_curve_in": "HSE06, DD-r²SCAN, HISS and r²SCAN", "barrier_on_the_curves_eV": {"HSE06": "over 2.5", "DD-r²SCAN": "over 2.5", "HISS": "over 2.5"}, "Marcus's_barrier_eV": {"HSE06": "over 2.5", "DD-r²SCAN": "over 2.5", "HISS": "over 2.5", "r²SCAN": 1.95}, "emitted_light_eV": {"HSE06": 3.46, "DD-r²SCAN": 3.96, "HISS": 4.22, "r²SCAN": 2.72}, "its_width_at_0_K_eV": {"DD-r²SCAN": 0.48, "HISS": 0.51}, "absorbed_light_that_frees_the_carrier_eV": {"HSE06": 5.61, "DD-r²SCAN": 6.16, "HISS": 6.42}, "doubts_on_the_cross_section": "In HSE06 the capture releases over three times its relaxation energy, where one vibration gives far too little, and other routes usually take over. An attractive centre often captures much faster through its hydrogen-like states.", "direct_multiphonon_cross_section_at_300_K_cm²": {"HSE06": "under 1e-24", "DD-r²SCAN": "under 1e-24", "HISS": "under 1e-24", "r²SCAN": "under 1e-24"}, "in_HSE06": {"coupling_eV_per_u½Å": 0.0061, "coupling_taken_at": "Os_Hf(-1)", "Sommerfeld_factor_at_300_K": 30.0}}, "agreement_between_methods": {"the_level_lies": {"in the gap's upper half": "HSE06, DD-r²SCAN, HISS and r²SCAN"}, "the_lower_barrier_on_the_curves_is": {"the electron's": "HSE06, DD-r²SCAN, HISS and r²SCAN"}, "the_electron's_capture_is": {"inverted": "HSE06, DD-r²SCAN and HISS", "not inverted": "r²SCAN"}, "the_hole's_capture_is": {"inverted": "HSE06, DD-r²SCAN, HISS and r²SCAN"}, "range_of_λ_among_the_hybrids_as_percent_of_its_mean": 2}, "atoms_in_HSE06": {"orbital_that_takes_the_carrier": "By Löwdin's projections at x = 0.5 and one k-point, which can make like atoms differ, it has 78% on Os1 (mostly d), and 1% on the half of the atoms that is furthest from the defect.", "bonds_and_near_distances_that_change_most_Å_from_-1_to_-2": ["Hf1–Os1 3.160 → 2.839", "Hf1–O10 2.234 → 2.374", "Hf1–O9 2.145 → 2.270", "O6–Os1 2.208 → 2.327", "Hf1–O8 2.150 → 2.262", "Hf1–O2 2.065 → 2.002"], "columns": "atom | place at x = 0, in Å from the defect's middle | move to x = 1, in Å | moments at x = 0 and 1, in μB | Bader charges likewise", "nearest_atoms": ["Os1 | 0.00 0.00 0.00 | 0.07 -0.01 0.14 | 0.82 0.00 | 1.67 1.25", "O1 | 1.72 -1.02 0.08 | 0.08 -0.03 -0.11 | 0.03 0.00 | -1.27 -1.28", "O2 | 0.74 0.79 1.70 | 0.03 0.15 0.12 | 0.03 0.00 | -1.27 -1.27", "O3 | 1.10 1.54 -0.91 | 0.00 0.02 0.03 | 0.00 0.00 | -1.29 -1.29", "O4 | -1.11 -1.50 1.02 | -0.01 -0.05 0.02 | 0.00 0.00 | -1.34 -1.35", "O5 | -1.64 1.19 0.79 | -0.03 0.04 0.02 | 0.02 0.00 | -1.35 -1.37", "O6 | -0.69 -1.33 -1.62 | 0.00 0.00 0.00 | 0.01 0.00 | -1.35 -1.36", "O7 | -1.31 1.26 -1.97 | -0.04 0.05 -0.06 | 0.04 0.00 | -1.36 -1.36", "Hf1 | 2.45 -0.35 1.97 | -0.14 0.00 -0.12 | 0.01 0.00 | 2.77 2.70", "O8 | 4.01 -1.47 1.00 | 0.05 -0.01 -0.03 | 0.00 0.00 | -1.41 -1.42", "O9 | 3.08 1.13 3.38 | 0.00 0.01 0.00 | 0.00 0.00 | -1.41 -1.41", "O10 | 3.56 -1.38 3.61 | -0.02 -0.01 -0.01 | 0.00 0.00 | -1.41 -1.41"]}, "curves_in_HSE06": {"columns": "x | Q in u½Å | the cell's energy in eV above its own minimum, of Os_Hf(-1) | of Os_Hf(-2). Brackets mark a point that the curve leaves out, as one charge's electrons are changing their state there or before it, and a dash one that wasn't obtained.", "points": ["-1.44 | -5.71 | 2.611 | (4.615)", "-1.07 | -4.26 | 1.411 | 3.252", "-0.72 | -2.85 | 0.613 | 2.148", "-0.36 | -1.44 | 0.152 | 1.316", "0.00 | 0.00 | 0.000 | 0.708", "0.25 | 0.99 | 0.067 | 0.406", "0.50 | 1.98 | 0.258 | 0.186", "0.75 | 2.97 | 0.551 | 0.048", "1.00 | 3.97 | (0.877) | 0.000", "1.43 | 5.67 | (1.625) | 0.163", "1.81 | 7.18 | (2.618) | 0.629", "2.18 | 8.63 | (3.920) | 1.430", "2.54 | 10.06 | (5.609) | 2.634"]}, "host_crystal": {"primitive_cell_Å": ["5.1136 0.0000 -0.0068", "0.0000 5.1816 0.0000", "-0.8647 0.0000 5.2237"], "supercell_matrix": [[-1, 2, -1], [1, 2, 1], [2, -1, -1]], "nearest_image_Å": 12.4, "means_over_directions_in_r²SCAN": {"optical_permittivity": 4.55, "static_permittivity": 17.6, "mean_longitudinal_optical_phonon_meV": 83}, "masses_of_one_band_and_valley_in_HSE06": {"electron": {"density_of_states": 1.6, "harmonic_mean": 1.3}, "hole": {"density_of_states": 3.1, "harmonic_mean": 2.7}}}, "notes_on_the_results": {"notes_with_values_in_HSE06_unless_they_name_another_method": ["In HSE06 and r²SCAN the carrier changes its orbital on the defect between the minima. The curves keep to one orbital, so barriers beyond that change are less sure."]}, "run_times": ["HSE06 relaxation and search for lower electronic states in our DFT code, 3 runs (144 atoms): 45 to 54 s each on one H200.", "HSE06 in our DFT code: both charges' relaxations, the points of both curves, and the searches for lower electronic states (144 atoms): 345 s on one H200.", "HSE06 relaxation of the perfect supercell, and band edges in the primitive cell, in our DFT code (144 atoms): 19 s on one H200.", "HSE06 electron–phonon couplings with the band edges in our DFT code (144 atoms): 177 s on one H200.", "DD-r²SCAN in our DFT code: both charges' relaxations, the points of both curves, and the searches for lower electronic states (144 atoms): 450 s on one H200.", "DD-r²SCAN relaxation of the perfect supercell, and band edges in the primitive cell, in our DFT code (144 atoms): 17 s on one H200.", "HISS in our DFT code: both charges' relaxations, the points of both curves, and the searches for lower electronic states (144 atoms): 449 s on one H200.", "HISS relaxation of the perfect supercell, and band edges in the primitive cell, in our DFT code (144 atoms): 49 s on one H200.", "r²SCAN in our DFT code: both charges' relaxations, the points of both curves, and the searches for lower electronic states (144 atoms): 1,487 s on 32 vCPUs (AMD EPYC).", "r²SCAN relaxation of the perfect supercell, and band edges in the primitive cell, in our DFT code (144 atoms): 20 s on 32 vCPUs (AMD EPYC)."]}